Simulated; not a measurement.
{"formula": "Ba3Cr2O7", "space_group": "P-1", "property": "altermagnetism and spin splitting", "method": {"name": "r²SCAN+U (U = 1 eV on Cr)", "program": "dft", "known_error": "Its classing of a given order agreed with a second analysis for all 137 antiferromagnets in our tests, so it is as sure as the calculated order and structure."}, "notes": ["These values belong to the calculated collinear order, which may well not be the real one, and another order would have others.", "The remaining notes are on the crystal's structure and ground state.", "r²SCAN+U can choose the wrong magnetic order, or give one to a crystal that really has none.", "With a U, an order of the d orbitals can distort a crystal far more than it really does."], "caution": "The crystal's structure or ground state is in some doubt; see the notes after the results.", "values": {"is_altermagnet": false, "largest_spin_moment_within_a_sphere_μB": 1.75}, "structure": {"cell": {"a": 4.022, "b": 7.926, "c": 10.769, "alpha": 100.82, "beta": 100.67, "gamma": 90.12}, "sites": [["Ba", "2i", 0.317, 0.1615, 0.6383], ["Ba", "2i", 0.3184, 0.6621, 0.6377], ["Ba", "2i", 0.4989, 0.2574, 0.9994], ["Cr", "2i", 0.0966, 0.5377, 0.1901], ["Cr", "2i", 0.105, 0.0358, 0.1832], ["O", "1a", 0, 0, 0], ["O", "1c", 0, 0.5, 0], ["O", "2i", 0.0927, 0.3047, 0.1862], ["O", "2i", 0.0946, 0.7981, 0.186], ["O", "2i", 0.1764, 0.0939, 0.3627], ["O", "2i", 0.1849, 0.5974, 0.3694], ["O", "2i", 0.4039, 0.4553, 0.8085], ["O", "2i", 0.4181, 0.9558, 0.8149]], "relaxed_in": "r²SCAN+U (U = 1 eV on Cr)", "starting_structure": "a guess, made by putting other elements into a structure that a learned potential had relaxed, and scaling its cell"}, "ground_state": {"method": "r²SCAN+U", "program": "dft", "energy_above_hull_meV_per_atom": 89, "magnetic_order": "antiferromagnetic"}, "notes_on_the_results": {"notes": ["In the calculated order, spins are parallel out to 3.81 Å, and opposed in all of the Cr1–Cr1 pairs at 3.95 Å and in half of the Cr1–Cr2 pairs at 3.96 Å. An element's sites are numbered as they come in the structure. The real crystal's pattern can be another.", "It isn't an altermagnet, since a translation takes one spin's atoms to the other's, which makes the two spins' bands the same at every k-point. None of the orders that were searched is one.", "The remaining notes are on the crystal's structure and ground state.", "The crystal's relaxation began in space group I4/mmm with 12 atoms in the primitive cell, and didn't keep that symmetry.", "The pattern of the opposed spins is in doubt, since the order that was lowest in rougher runs seems to lack a change of structure by which the ground state gained.", "Against the structure on which the magnetic orders were first compared, the lowest one's relaxation strains the crystal by up to 1.5% and shifts atoms by up to 0.10 Å.", "In our tests on oxides of tetravalent or pentavalent Cr, so narrow a gap in r²SCAN with a U was typically a quarter of HSE06's. So it may be several times too narrow, though the only one that we could set against measurement was too wide."]}}